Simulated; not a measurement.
{"material": "amorphous Al₃₅Ti₃₅Ta₃₀ oxide", "family": "amorphous high-κ oxides", "design": {"base": "Ti", "second": "Al", "second_percent": 35, "third": "Ta", "third_percent": 30, "fourth": null, "fourth_percent": 0, "nitrogen": 0}, "nominal_atomic_percent": {"Al": 11.76, "O": 66.39, "Ta": 10.08, "Ti": 11.76}, "method": "One cell of this glass, which learned potentials quenched from the melt and DFT then relaxed. One cell's values scatter about the glass's. Springs kept the hot anions from pairing. So fast a quench leaves more disorder than a real glass has, and the composition may really crystallise or unmix. VASP then calculated the cells in r²SCAN+rVV10 at one k-point, without spin. A cell counts as relaxed if no force is over 0.15 eV/Å. A learned potential proposes how the ions follow a strain or a field, and directions in which it slides are pinned. That can leave one cell's modulus a fifth too high. The moduli are Voigt's averages, an upper bound. Neighbours are counted within 1.32 times the cation's usual distance to its three nearest anions, and their means are over the cations. The mean bond length averages each kind of bond's median. The formation energy is from the elements' crystals and molecules, whose runs had their own cutoff and k-meshes, with no correction. The electrons' responses are plain r²SCAN's. The spectrum is of independent electrons on a finer mesh, with the empty bands raised by HSE06's shift. Tauc's line is fitted where α is 30,000 to 200,000 per cm, and no gap is given where it ends well below the cells' lowest transitions. The index is at 633 nm, from ε∞ in a finite field, with that spectrum's dispersion.", "check_against_measurements": {"summary": "Against measurements on dense films and bulk glasses of oxides and oxynitrides, this method's mean error, and its root-mean-square error in a change, were: density 1% low and 5% (45 cases); Young's modulus 18% low and 21% (29 cases); index 1% high and 3% (34 cases); dielectric constant κ 3% low and 37% (76 cases); Tauc gap 13% low and 23% (31 cases, and 1 with no value). Over amorphous materials of all sorts, they were 1% high and 2% for 50 bond lengths, and 1% high and 13% for 53 coordination numbers. No formation energy or thermal conductivity was compared.", "properties": {"density": {"bar": "met", "least_change_taken_as_resolved": "12%"}, "Young's modulus": {"bar": "missed, with an error in a change of 21% (23% among films), against a bar of 11% and 64% for predicting no change", "least_change_taken_as_resolved": "26%"}, "refractive index": {"bar": "missed, with an error in a change of 4.1% among films, against a bar of 3.5% and 19% for predicting no change", "least_change_taken_as_resolved": "7%"}, "dielectric constant κ": {"bar": "missed, with an error in a change of 37% (45% among films), against a bar of 15% and 90% for predicting no change", "least_change_taken_as_resolved": "57%"}, "Tauc gap": {"bar": "missed, with an error in a change of 23%, against a bar of 9% and 39% for predicting no change", "least_change_taken_as_resolved": "26%"}, "mean bond length": {"bar": "missed, with an error in a change of 2.7% among films, against a bar of 2% and 22% for predicting no change", "least_change_taken_as_resolved": "4%"}, "mean coordination number": {"bar": "missed, with an error in a change of 13% (15% among films), against a bar of 10% and 69% for predicting no change", "least_change_taken_as_resolved": "17%"}}}, "atoms_in_the_cell": {"Al": 12, "O": 67, "Ta": 10, "Ti": 12}, "density_g_per_cm3": 5.456, "youngs_modulus_gpa": 134.89, "mean_coordination": 5.441, "mean_bond_length_angstrom": 1.925, "formation_energy_ev_per_atom": -3.176, "static_dielectric_constant": 18.577, "refractive_index": 2.132, "tauc_gap_ev": 4.21, "bulk_modulus_gpa": 117.745, "shear_modulus_gpa": 51.522, "electronic_dielectric_constant": 4.349, "hse06_gap_between_levels_at_gamma_ev": 4.176, "failures": [], "structure_from_the_learned_potential": {"cubic_cell_side_angstrom": 10.506, "positions_angstrom": {"Al": [[6.773, 0.321, 7.526], [9.046, 4.827, 5.363], [6.422, 5.144, 4.897], [3.141, 0.694, 0.342], [6.585, 3.968, 7.498], [3.937, 9.154, 8.421], [4.501, 7.336, 5.691], [5.171, 3.075, 3.269], [10.465, 5.672, 8.024], [8.216, 2.102, 2.099], [4.957, 10.482, 4.624], [6.93, 8.008, 3.894]], "O": [[5.159, 3.467, 9.919], [5.998, 9.453, 3.484], [10.359, 5.088, 4.047], [5.689, 5.885, 0.268], [3.969, 3.613, 1.934], [4.564, 7.573, 7.447], [3.78, 2.422, 7.433], [1.649, 0.756, 1.219], [3.372, 6.131, 5.093], [4.008, 7.829, 9.69], [7.533, 4.814, 6.322], [2.081, 9.739, 3.235], [9.084, 6.766, 8.272], [3.762, 9.807, 1.407], [6.672, 3.13, 1.944], [8.103, 2.704, 10.235], [3.853, 3.131, 4.6], [7.83, 10.492, 9.11], [6.081, 6.951, 5.041], [3.268, 0.629, 5.172], [0.916, 2.14, 3.425], [8.446, 8.531, 4.609], [6.295, 0.564, 5.709], [2.226, 8.634, 7.818], [8.292, 1.315, 3.703], [10.345, 6.426, 1.798], [7.552, 7.207, 2.434], [5.11, 10.476, 8.156], [10.338, 9.282, 9.614], [1.774, 5.944, 7.248], [7.586, 9.176, 7.066], [7.384, 0.614, 1.257], [3.203, 5.933, 1.202], [4.966, 0.935, 0.172], [10.277, 1.305, 8.877], [0.754, 6.494, 9.523], [5.84, 8.607, 0.986], [10.147, 8.994, 7.222], [8.042, 5.427, 0.794], [9.282, 3.696, 2.285], [1.292, 7.746, 4.964], [0.178, 10.321, 4.683], [7.0, 4.909, 8.916], [1.923, 8.19, 0.691], [6.47, 2.22, 7.84], [3.038, 2.359, 10.025], [10.178, 5.806, 6.256], [8.744, 0.923, 6.578], [6.443, 3.198, 4.721], [8.617, 8.021, 0.112], [6.725, 7.594, 9.104], [7.97, 5.382, 4.054], [5.374, 4.952, 3.455], [2.046, 4.954, 3.516], [5.213, 5.081, 7.201], [9.699, 1.268, 1.38], [9.214, 3.053, 5.677], [5.115, 1.191, 3.142], [1.308, 3.269, 6.1], [1.212, 0.806, 6.97], [3.981, 8.939, 5.197], [1.436, 3.895, 0.983], [10.228, 3.9, 8.166], [4.181, 7.421, 2.85], [10.213, 9.205, 2.021], [2.761, 10.421, 9.277], [3.512, 5.417, 9.235]], "Ta": [[5.703, 10.462, 1.697], [10.415, 2.404, 7.09], [1.405, 5.946, 5.234], [0.107, 7.951, 0.69], [0.692, 3.809, 2.666], [9.236, 9.697, 5.775], [0.54, 0.353, 2.579], [5.312, 6.202, 8.752], [8.536, 8.444, 8.632], [6.805, 4.028, 0.198]], "Ti": [[3.253, 4.058, 0.358], [3.753, 5.632, 2.964], [8.806, 5.658, 2.459], [7.6, 1.903, 5.19], [2.935, 2.33, 5.805], [4.637, 1.872, 8.875], [3.752, 7.951, 1.158], [2.141, 9.531, 4.923], [6.995, 7.241, 0.618], [8.917, 1.06, 10.108], [1.111, 10.127, 8.388], [2.358, 6.836, 8.748]]}}, "structure_relaxed_by_dft": {"cubic_cell_side_angstrom": 10.478, "positions_angstrom": {"Al": [[6.777, 0.325, 7.503], [9.024, 4.796, 5.337], [6.388, 5.104, 4.892], [3.134, 0.695, 0.337], [6.568, 3.952, 7.501], [3.936, 9.126, 8.387], [4.488, 7.308, 5.676], [5.141, 3.056, 3.237], [10.426, 5.663, 8.008], [8.188, 2.086, 2.092], [4.94, 10.454, 4.625], [6.933, 7.98, 3.897]], "O": [[5.141, 3.476, 9.859], [5.992, 9.42, 3.5], [10.324, 5.077, 4.028], [5.661, 5.866, 0.271], [3.954, 3.56, 1.892], [4.586, 7.573, 7.422], [3.791, 2.414, 7.392], [1.655, 0.768, 1.221], [3.371, 6.081, 5.115], [4.0, 7.801, 9.659], [7.521, 4.74, 6.301], [2.075, 9.698, 3.222], [9.049, 6.755, 8.23], [3.76, 9.792, 1.399], [6.646, 3.102, 1.937], [8.083, 2.693, 10.215], [3.831, 3.137, 4.567], [7.812, 10.458, 9.083], [6.07, 6.919, 5.03], [3.256, 0.633, 5.148], [0.927, 2.16, 3.408], [8.46, 8.473, 4.603], [6.289, 0.572, 5.695], [2.224, 8.6, 7.807], [8.266, 1.301, 3.701], [10.347, 6.379, 1.801], [7.543, 7.189, 2.435], [5.113, 10.441, 8.129], [10.309, 9.26, 9.595], [1.743, 5.96, 7.267], [7.571, 9.151, 7.023], [7.367, 0.603, 1.238], [3.221, 5.933, 1.207], [4.962, 0.944, 0.163], [10.256, 1.288, 8.844], [0.71, 6.479, 9.528], [5.806, 8.554, 1.019], [10.137, 8.998, 7.205], [8.017, 5.42, 0.795], [9.243, 3.674, 2.269], [1.297, 7.719, 4.96], [0.183, 10.33, 4.664], [6.992, 4.915, 8.899], [1.931, 8.171, 0.658], [6.467, 2.208, 7.829], [3.025, 2.349, 9.964], [10.143, 5.78, 6.24], [8.705, 0.934, 6.586], [6.395, 3.182, 4.681], [8.613, 7.979, 0.119], [6.705, 7.593, 9.103], [7.934, 5.338, 4.042], [5.354, 4.945, 3.421], [2.031, 4.953, 3.495], [5.203, 5.066, 7.165], [9.675, 1.259, 1.375], [9.23, 3.029, 5.621], [5.095, 1.176, 3.145], [1.318, 3.319, 6.091], [1.234, 0.833, 6.946], [3.976, 8.919, 5.205], [1.419, 3.908, 0.925], [10.176, 3.893, 8.156], [4.118, 7.431, 2.892], [10.186, 9.179, 2.027], [2.765, 10.389, 9.242], [3.485, 5.404, 9.202]], "Ta": [[5.681, 10.42, 1.706], [10.393, 2.409, 7.07], [1.398, 5.906, 5.236], [0.104, 7.918, 0.699], [0.683, 3.82, 2.62], [9.206, 9.683, 5.755], [0.54, 0.365, 2.586], [5.29, 6.194, 8.717], [8.52, 8.434, 8.608], [6.772, 4.028, 0.206]], "Ti": [[3.233, 4.037, 0.332], [3.735, 5.64, 2.973], [8.78, 5.651, 2.466], [7.573, 1.92, 5.181], [2.92, 2.337, 5.785], [4.636, 1.852, 8.845], [3.741, 7.919, 1.169], [2.134, 9.497, 4.913], [6.978, 7.209, 0.609], [8.891, 1.056, 10.089], [1.103, 10.12, 8.365], [2.326, 6.837, 8.778]]}}, "run_times": ["melt and quench on the learned potential PET-MAD-S 1.6 (with VASP's single points, to correct its pressure), 6 runs (99 to 101 atoms): 7,294 to 8,569 s each on 4 vCPUs (AMD EPYC).", "r²SCAN+rVV10 relaxation in VASP, 6 runs (99 to 101 atoms): 817 to 2,281 s each on 16 vCPUs (AMD EPYC, Intel Xeon).", "r²SCAN response to a field in VASP, 4 runs (101 atoms): 1,600 to 1,848 s each on 16 vCPUs (AMD EPYC).", "r²SCAN+rVV10 force constants in VASP, 4 runs (101 atoms): 624 to 865 s each on 16 vCPUs (AMD EPYC, Intel Xeon).", "r²SCAN+rVV10 elastic constants in VASP, 6 runs (99 to 101 atoms): 756 to 1,245 s each on 16 vCPUs (AMD EPYC, Intel Xeon).", "HSE06 levels in VASP, 4 runs (101 atoms): 162 to 254 s each on 16 vCPUs (AMD EPYC).", "r²SCAN optical spectrum in VASP, 4 runs (101 atoms): 513 to 1,344 s each on 16 vCPUs (AMD EPYC, Intel Xeon)."]}